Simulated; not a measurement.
{"material": "amorphous Si₇₈Al₂₂ oxynitride with 49% N", "family": "silicate glasses and oxynitrides", "design": {"base": "Si", "second": "Al", "second_percent": 22, "third": null, "third_percent": 0, "fourth": null, "fourth_percent": 0, "nitrogen": 49}, "nominal_atomic_percent": {"Al": 8.74, "N": 29.54, "O": 30.75, "Si": 30.98}, "method": "One cell of this glass, which learned potentials quenched from the melt and DFT then relaxed. One cell's values scatter about the glass's. Springs kept the hot anions from pairing. So fast a quench leaves more disorder than a real glass has, and the composition may really crystallise or unmix. VASP then calculated the cells in r²SCAN+rVV10 at one k-point, without spin. A cell counts as relaxed if no force is over 0.15 eV/Å. A learned potential proposes how the ions follow a strain or a field, and directions in which it slides are pinned. That can leave one cell's modulus a fifth too high. The moduli are Voigt's averages, an upper bound. Neighbours are counted within 1.32 times the cation's usual distance to its three nearest anions, and their means are over the cations. The mean bond length averages each kind of bond's median. The formation energy is from the elements' crystals and molecules, whose runs had their own cutoff and k-meshes, with no correction. The electrons' responses are plain r²SCAN's. The spectrum is of independent electrons on a finer mesh, with the empty bands raised by HSE06's shift. Tauc's line is fitted where α is 30,000 to 200,000 per cm, and no gap is given where it ends well below the cells' lowest transitions. The index is at 633 nm, from ε∞ in a finite field, with that spectrum's dispersion.", "check_against_measurements": {"summary": "Against measurements on dense films and bulk glasses of oxides and oxynitrides, this method's mean error, and its root-mean-square error in a change, were: density 1% low and 5% (45 cases); Young's modulus 18% low and 21% (29 cases); index 1% high and 3% (34 cases); dielectric constant κ 3% low and 37% (76 cases); Tauc gap 13% low and 23% (31 cases, and 1 with no value). Over amorphous materials of all sorts, they were 1% high and 2% for 50 bond lengths, and 1% high and 13% for 53 coordination numbers. No formation energy or thermal conductivity was compared.", "properties": {"density": {"bar": "met", "least_change_taken_as_resolved": "12%"}, "Young's modulus": {"bar": "missed, with an error in a change of 21% (23% among films), against a bar of 11% and 64% for predicting no change", "least_change_taken_as_resolved": "26%"}, "refractive index": {"bar": "missed, with an error in a change of 4.1% among films, against a bar of 3.5% and 19% for predicting no change", "least_change_taken_as_resolved": "7%"}, "dielectric constant κ": {"bar": "missed, with an error in a change of 37% (45% among films), against a bar of 15% and 90% for predicting no change", "least_change_taken_as_resolved": "57%"}, "Tauc gap": {"bar": "missed, with an error in a change of 23%, against a bar of 9% and 39% for predicting no change", "least_change_taken_as_resolved": "26%"}, "mean bond length": {"bar": "missed, with an error in a change of 2.7% among films, against a bar of 2% and 22% for predicting no change", "least_change_taken_as_resolved": "4%"}, "mean coordination number": {"bar": "missed, with an error in a change of 13% (15% among films), against a bar of 10% and 69% for predicting no change", "least_change_taken_as_resolved": "17%"}}}, "atoms_in_the_cell": {"Al": 9, "N": 29, "O": 30, "Si": 30}, "density_g_per_cm3": 2.856, "youngs_modulus_gpa": 177.981, "mean_coordination": 4.077, "mean_bond_length_angstrom": 1.729, "formation_energy_ev_per_atom": -2.017, "bulk_modulus_gpa": 119.673, "shear_modulus_gpa": 71.071, "failures": [], "structure_from_the_learned_potential": {"cubic_cell_side_angstrom": 10.475, "positions_angstrom": {"Al": [[6.457, 2.977, 0.912], [4.179, 1.28, 2.094], [8.277, 1.898, 3.039], [1.694, 9.795, 6.207], [3.292, 4.124, 1.225], [4.354, 0.395, 9.771], [7.106, 8.991, 5.826], [6.975, 4.706, 4.062], [8.722, 9.287, 3.201]], "N": [[0.292, 3.055, 5.248], [6.462, 9.238, 10.371], [5.388, 0.117, 8.261], [4.892, 1.125, 5.414], [3.093, 3.359, 4.817], [1.888, 1.188, 6.399], [9.849, 2.832, 2.495], [0.942, 8.267, 5.331], [9.793, 4.811, 6.66], [3.319, 5.163, 2.656], [4.666, 7.468, 1.576], [8.563, 8.526, 4.873], [5.314, 1.135, 0.698], [5.489, 8.684, 5.029], [9.186, 1.977, 7.25], [5.156, 6.811, 9.348], [1.155, 5.533, 4.518], [2.52, 0.966, 9.534], [1.327, 3.263, 7.99], [5.845, 6.126, 3.65], [5.16, 4.674, 0.91], [8.454, 9.902, 8.722], [3.398, 6.498, 5.005], [7.017, 8.141, 7.813], [0.137, 5.436, 9.192], [9.683, 7.544, 7.403], [8.853, 4.991, 3.955], [6.551, 2.54, 7.219], [2.877, 4.801, 10.029]], "O": [[2.09, 8.544, 2.193], [4.138, 10.088, 2.845], [2.932, 2.353, 1.364], [0.928, 3.193, 0.066], [7.369, 3.687, 2.423], [5.009, 2.365, 3.078], [5.78, 3.843, 5.005], [7.132, 9.72, 2.464], [0.843, 0.836, 1.309], [7.832, 2.175, 4.704], [1.045, 9.016, 10.353], [7.129, 3.239, 9.805], [9.075, 5.145, 1.051], [1.571, 6.318, 7.083], [9.865, 8.719, 2.041], [1.574, 1.352, 3.673], [3.965, 2.206, 7.788], [9.459, 0.491, 3.293], [7.612, 1.443, 1.392], [3.888, 9.273, 0.22], [0.241, 0.566, 8.903], [5.626, 6.413, 6.419], [7.366, 0.19, 6.349], [7.235, 5.331, 8.116], [3.03, 9.588, 5.135], [8.843, 7.302, 9.944], [5.055, 4.315, 8.582], [0.596, 6.74, 0.964], [2.079, 9.314, 7.897], [10.154, 10.013, 6.573]], "Si": [[6.739, 9.675, 8.695], [6.693, 0.07, 1.14], [9.529, 0.415, 7.829], [1.782, 6.837, 5.514], [1.392, 4.29, 9.378], [0.239, 1.42, 2.734], [1.464, 10.004, 9.174], [4.714, 2.723, 4.639], [6.604, 3.804, 8.404], [4.85, 5.863, 2.287], [1.759, 2.249, 5.058], [5.238, 1.42, 7.128], [4.474, 10.008, 4.781], [5.048, 6.965, 4.98], [7.764, 1.785, 6.256], [9.877, 8.464, 5.91], [8.653, 8.155, 8.569], [9.021, 4.273, 2.409], [1.692, 1.82, 0.369], [0.724, 8.307, 1.316], [6.198, 6.599, 7.904], [10.387, 3.196, 6.921], [9.865, 6.148, 0.062], [0.036, 6.047, 7.587], [5.209, 8.058, 0.054], [4.516, 5.213, 9.801], [3.618, 8.792, 1.861], [10.214, 4.684, 4.949], [2.376, 1.922, 7.825], [2.773, 5.016, 4.236]]}}, "structure_relaxed_by_dft": {"cubic_cell_side_angstrom": 10.466, "positions_angstrom": {"Al": [[6.455, 2.971, 0.912], [4.179, 1.287, 2.097], [8.27, 1.892, 3.033], [1.696, 9.78, 6.208], [3.289, 4.115, 1.216], [4.351, 0.403, 9.763], [7.097, 8.986, 5.825], [6.967, 4.701, 4.051], [8.711, 9.282, 3.201]], "N": [[0.293, 3.05, 5.245], [6.449, 9.234, 10.37], [5.379, 0.117, 8.258], [4.887, 1.127, 5.419], [3.09, 3.356, 4.826], [1.884, 1.183, 6.396], [9.841, 2.829, 2.486], [0.944, 8.261, 5.327], [9.781, 4.809, 6.648], [3.326, 5.134, 2.659], [4.652, 7.458, 1.568], [8.554, 8.522, 4.873], [5.319, 1.144, 0.695], [5.481, 8.675, 5.035], [9.18, 1.972, 7.245], [5.147, 6.81, 9.329], [1.153, 5.525, 4.515], [2.52, 0.966, 9.525], [1.326, 3.265, 7.978], [5.84, 6.122, 3.642], [5.154, 4.675, 0.901], [8.448, 9.895, 8.719], [3.395, 6.5, 4.985], [7.008, 8.135, 7.808], [0.132, 5.435, 9.184], [9.673, 7.543, 7.398], [8.841, 4.982, 3.948], [6.546, 2.542, 7.214], [2.875, 4.798, 10.013]], "O": [[2.084, 8.541, 2.197], [4.135, 10.085, 2.831], [2.93, 2.344, 1.349], [0.92, 3.194, 0.064], [7.353, 3.678, 2.422], [5.007, 2.366, 3.083], [5.786, 3.843, 5.01], [7.116, 9.712, 2.478], [0.836, 0.831, 1.302], [7.823, 2.161, 4.695], [1.048, 8.993, 10.342], [7.135, 3.239, 9.801], [9.042, 5.141, 1.043], [1.563, 6.306, 7.067], [9.848, 8.714, 2.037], [1.584, 1.356, 3.66], [3.959, 2.206, 7.791], [9.456, 0.489, 3.293], [7.611, 1.437, 1.388], [3.875, 9.273, 0.218], [0.258, 0.558, 8.896], [5.628, 6.4, 6.406], [7.349, 0.188, 6.36], [7.239, 5.329, 8.105], [3.017, 9.592, 5.11], [8.826, 7.298, 9.941], [5.057, 4.311, 8.573], [0.588, 6.721, 0.976], [2.104, 9.3, 7.893], [10.162, 10.006, 6.578]], "Si": [[6.732, 9.667, 8.69], [6.688, 0.065, 1.145], [9.521, 0.417, 7.834], [1.782, 6.831, 5.499], [1.39, 4.293, 9.365], [0.24, 1.42, 2.731], [1.48, 9.984, 9.17], [4.71, 2.728, 4.643], [6.609, 3.802, 8.396], [4.845, 5.852, 2.284], [1.758, 2.245, 5.057], [5.237, 1.419, 7.128], [4.473, 10.002, 4.79], [5.045, 6.959, 4.972], [7.758, 1.782, 6.252], [9.871, 8.464, 5.902], [8.645, 8.149, 8.562], [9.005, 4.266, 2.402], [1.68, 1.818, 0.361], [0.719, 8.293, 1.321], [6.192, 6.592, 7.895], [10.373, 3.192, 6.916], [9.844, 6.142, 0.061], [0.027, 6.043, 7.58], [5.199, 8.051, 0.052], [4.511, 5.214, 9.787], [3.615, 8.783, 1.865], [10.2, 4.675, 4.941], [2.37, 1.923, 7.814], [2.772, 5.006, 4.233]]}}, "run_times": ["melt and quench on the learned potential PET-MAD-S 1.6 (with VASP's single points, to correct its pressure), 6 runs (96 to 101 atoms): 3,061 to 7,042 s each on 4 vCPUs (AMD EPYC, Intel Xeon).", "r²SCAN+rVV10 relaxation in VASP, 6 runs (96 to 101 atoms): 218 to 315 s each on 16 vCPUs (AMD EPYC, Intel Xeon).", "r²SCAN response to a field in VASP, 4 runs (98 to 101 atoms): 784 to 1,192 s each on 16 vCPUs (AMD EPYC).", "r²SCAN+rVV10 force constants in VASP, 4 runs (98 to 101 atoms): 425 to 821 s each on 16 vCPUs (AMD EPYC).", "r²SCAN+rVV10 elastic constants in VASP, 6 runs (96 to 101 atoms): 622 to 815 s each on 16 vCPUs (AMD EPYC, Intel Xeon).", "HSE06 levels in VASP, 4 runs (98 to 101 atoms): 110 to 138 s each on 16 vCPUs (AMD EPYC).", "r²SCAN optical spectrum in VASP, 4 runs (98 to 101 atoms): 463 to 552 s each on 16 vCPUs (AMD EPYC)."]}